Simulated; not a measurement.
{"formula": "RbTl2PaTe4", "space_group": "P2/m", "property": "effective masses", "method": {"name": "r²SCAN+rVV10 without spin–orbit coupling or phonons, as the bare bands' conductivity masses, averaged over each edge's carriers at 300 K", "program": "The DFT code and BoltzTraP2 26.3.1"}, "notes": ["A carrier's mass is the harmonic mean over directions.", "The distance to the next band is the least at one k-point, among the states within 0.1 eV of the edge.", "Values are capped at 50 mₑ. A heavier mass is only rough, and the interpolation's noise can make it far too light.", "In reality an actinide's 5f bands are much changed by spin–orbit coupling and by correlation, which are left out, so the figures for any edge that is made of them are only a rough guide.", "Coordinates of k are in the reciprocal axes of the conventional cell.", "The remaining notes are on the crystal's structure and ground state.", "Few compounds of Pa have been made, so a missing competing phase is likelier than usual.", "The ground state's two gaps alone don't show whether spin–orbit coupling has inverted the bands.", "With spin–orbit coupling a gap in r²SCAN+rVV10 is usually too narrow, unless the bands are inverted, so it needn't be nearer the real one than the gap without."], "caution": "Some of these results are doubtful; see the notes after them.", "values": {"electron_mass_mₑ": 6.4, "electron_masses_by_direction_mₑ": {"along [101]": 4.1, "along b": 4.6, "along [10−1]": "over 50"}, "electron_density_of_states_mass_mₑ": 8.7, "effective_density_of_conduction_states_at_300_K_per_cm3": 6.4e+20, "conduction_bottom_at": "zone-boundary point k = (0.5, 0.5, −0.5)", "distance_to_the_next_conduction_band_eV": 0.02, "hole_mass_mₑ": 0.72, "hole_masses_by_direction_mₑ": {"at 8° from a": 0.42, "along b": 0.78, "at 8° from the normal to the ab plane": 2.0}, "hole_density_of_states_mass_mₑ": 0.82, "effective_density_of_valence_states_at_300_K_per_cm3": 1.9e+19, "valence_top_at": "zone-boundary point k = (0.5, 0, 0)", "distance_to_the_next_valence_band_eV": 0.57}, "structure": {"cell": {"a": 8.249, "b": 4.57, "c": 8.447, "beta": 107.63}, "sites": [["Rb", "1a", 0, 0, 0], ["Tl", "1e", 0.5, 0.5, 0], ["Tl", "1g", 0.5, 0, 0.5], ["Pa", "1f", 0, 0.5, 0.5], ["Te", "2m", 0.2185, 0, 0.7054], ["Te", "2n", 0.2293, 0.5, 0.2951]], "relaxed_in": "r²SCAN+rVV10", "starting_structure": "a calculated one from the Alexandria database"}, "ground_state": {"method": "r²SCAN+rVV10", "program": "dft", "energy_above_hull_meV_per_atom": 50, "magnetic_order": "none"}, "notes_on_the_results": {"notes": ["Electrons, whose edge lies at the zone-boundary point k = (0.5, 0.5, −0.5): 4.13 mₑ along [101], 4.56 along b and 94 along [10−1], with a harmonic mean of 6.36. Their density-of-states mass, with all bands and valleys, is 8.68 mₑ. At the edge's own wavevector, the next band lies 0.06 eV higher. Among the states within 0.1 eV of the edge, that vertical distance falls to about 0.02 eV.", "HSE06 puts the conduction bottom near k = (0.33, 0.33, −0.33), so the electrons' masses may differ from these.", "The gap of these bands, 0.38 eV, is well under HSE06's with spin–orbit coupling, 0.64, so their edges may be other states than the real ones, or have other shapes.", "The remaining notes are on the crystal's structure and ground state.", "In r²SCAN+rVV10, a gap as narrow as this crystal's is often half the real one, or less."], "on_the_method": {"known_error": "We have no test on bands as narrow as its electrons', whose masses depend strongly on the functional, and whose real carriers often hop as small polarons."}}, "run_times": {"this_property": ["r²SCAN+rVV10 single point with band energies, 6 runs (8 atoms, 80 k-points): from 10 s (bands at 52 k-points) to 26 s (bands at 320 k-points) on 16 vCPUs (Intel Xeon), summing to 1.9 min.", "r²SCAN+rVV10 single point with band energies (8 atoms, 80 k-points, bands at 1 k-point): 20 s on 4 vCPUs (Intel Xeon).", "BoltzTraP2, band interpolation and Boltzmann transport (8 atoms, 5 bands, 661 irreducible k-points): 18 s on 4 vCPUs (AMD EPYC).", "Together these used 32 vCPU-minutes."]}}